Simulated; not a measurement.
{"formula": "CaAu5Zn", "space_group": "I-4m2", "property": "Bader charges", "method": {"name": "r²SCAN, with Bader's analysis of the density", "program": "our DFT code", "known_error": "In our tests on over 100 crystals, our DFT code's and VASP's mean charges of an element differed by 0.01 e in the median, and by about 0.3 e at most, in perchlorates, where our DFT code's match a calculation with all the electrons."}, "notes": ["Sites are numbered by element in the order of the structure's list, and are given only where an element's atoms differ by 0.05 e or more.", "A Bader charge is not an oxidation state: in a salt it's usually smaller, and in an alloy it also counts how the atoms share the space.", "Our own script averages the atoms' charges, and gives any maximum of the density on a bond between two like atoms of a non-metal or metalloid to those atoms.", "Electrons between the atoms, as in an electride, count as an atom's unless the density has a maximum there.", "The values leave out spin–orbit coupling."], "structure": {"cell": {"a": 7.077, "c": 5.283}, "sites": [["Ca", "2a", 0, 0, 0], ["Au", "2c", 0, 0.5, 0.25], ["Au", "8g", 0.3024, 0.3024, 0], ["Zn", "2d", 0, 0.5, 0.75]], "relaxed_in": "r²SCAN", "starting_structure": "a calculated one, made by putting other elements into a structure from the Materials Project or the Crystallography Open Database and relaxing it with the learned potential PET-OMat"}, "values": {"mean_charges_e": {"Ca": 1.49, "Au": -0.42, "Zn": 0.63}, "charges_of_unlike_sites_e": {"Au1": -0.27, "Au2": -0.46}, "mean_basin_volumes_Å3": {"Ca": 13.2, "Au": 21.4, "Zn": 12.4}}, "ground_state": {"method": "r²SCAN", "program": "our DFT code", "energy_above_hull_meV_per_atom": 0, "magnetic_order": "none"}, "run_times": {"this_property": ["Our DFT code, r²SCAN single point with Bader charges (7 atoms, 720 k-points): 31 s on 4 vCPUs (AMD EPYC)."]}}